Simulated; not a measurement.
{"material": "amorphous Hf₆₂Si₂₇Zr₁₁ oxide", "nominal_atomic_percent": {"Hf": 20.67, "O": 66.67, "Si": 9.0, "Zr": 3.67}, "how_its_cells_were_made": "The learned potential PET-MAD-S 1.6 cooled 6 melts of about 100 atoms (starting temperature 4100 to 4500 K) at 91 to 99 K/ps, with its pressure corrected to DFT's, to 45% of their starting temperature, and then to 300 K in a few ps. VASP, in r²SCAN+rVV10 without spin, then relaxed each glass's atoms and volume at 0 K. Springs kept the hot anions from pairing. So fast a quench leaves more disorder than a real glass has, and the composition may really crystallise or unmix.", "cell": "Number 2 of 6. One cell's values scatter about the glass's.", "atoms_in_the_cell": {"Hf": 21, "O": 68, "Si": 9, "Zr": 4}, "structure": {"method": "A learned potential's quench, last relaxed in r²SCAN+rVV10 by our DFT code.", "cubic_cell_side_angstrom": 10.933, "positions_angstrom": {"Hf": [[5.37, 9.05, 0.89], [10.67, 7.52, 9.97], [8.79, 10.35, 0.93], [7.51, 1.64, 3.5], [1.35, 7.24, 6.39], [1.61, 4.83, 9.26], [2.53, 10.86, 5.48], [4.95, 8.39, 6.79], [2.83, 8.07, 9.25], [7.62, 8.65, 3.74], [4.05, 1.43, 2.4], [3.1, 5.08, 3.74], [5.07, 6.37, 10.06], [0.77, 2.19, 0.94], [6.05, 1.23, 10.92], [1.54, 10.13, 1.0], [0.26, 2.59, 4.57], [9.72, 4.47, 2.24], [3.71, 8.04, 3.54], [10.0, 4.81, 7.23], [1.12, 1.6, 8.36]], "O": [[9.32, 8.04, 4.53], [6.87, 10.14, 0.07], [6.51, 0.89, 5.07], [9.21, 2.65, 3.4], [3.5, 3.53, 2.41], [4.92, 8.13, 8.81], [1.36, 1.18, 10.23], [10.41, 6.52, 6.14], [8.8, 7.13, 10.35], [10.65, 0.27, 1.27], [10.11, 9.59, 10.0], [8.19, 5.51, 1.45], [0.92, 9.14, 5.5], [3.0, 8.12, 7.2], [8.03, 10.65, 2.8], [1.59, 6.67, 10.59], [3.33, 5.93, 9.04], [8.27, 5.52, 6.1], [4.25, 4.32, 5.26], [4.99, 0.88, 9.29], [0.03, 5.77, 1.38], [0.03, 10.61, 7.32], [0.54, 0.47, 4.71], [2.59, 3.09, 8.47], [6.48, 5.48, 9.08], [0.57, 3.27, 2.64], [2.47, 6.81, 4.79], [8.19, 1.24, 0.22], [7.46, 6.6, 4.08], [10.2, 3.23, 6.07], [6.42, 7.25, 0.45], [0.05, 3.28, 8.73], [8.51, 4.05, 8.39], [7.38, 1.59, 7.22], [2.99, 0.16, 7.53], [2.17, 1.03, 1.84], [10.69, 5.71, 9.02], [9.84, 5.39, 3.94], [1.56, 5.17, 7.16], [0.84, 7.96, 8.35], [4.72, 1.9, 6.72], [6.85, 2.91, 9.74], [8.37, 8.32, 1.7], [5.5, 6.57, 6.47], [6.68, 8.97, 5.51], [0.5, 8.28, 1.11], [4.5, 5.03, 0.46], [1.75, 3.96, 4.8], [9.14, 10.52, 5.36], [3.52, 1.02, 4.26], [4.33, 2.38, 0.39], [4.66, 10.92, 1.12], [9.88, 1.02, 8.95], [2.72, 9.31, 2.41], [2.07, 3.81, 0.19], [6.71, 3.23, 4.82], [6.17, 3.82, 7.11], [8.52, 9.76, 8.0], [2.46, 6.53, 2.28], [5.48, 10.36, 7.27], [4.78, 6.2, 3.67], [3.96, 7.9, 0.15], [3.82, 9.28, 5.12], [6.15, 1.88, 2.13], [1.7, 1.9, 6.27], [5.59, 8.68, 2.83], [2.18, 9.65, 10.18], [9.99, 3.24, 0.45]], "Si": [[10.69, 10.28, 5.65], [4.53, 0.64, 7.8], [7.99, 6.96, 0.79], [6.32, 2.34, 6.19], [3.63, 3.76, 0.76], [6.88, 4.06, 8.55], [1.24, 6.81, 1.29], [9.85, 10.37, 8.59], [9.08, 6.45, 4.94]], "Zr": [[9.02, 2.61, 9.79], [2.88, 3.57, 6.5], [6.2, 5.35, 5.16], [7.43, 10.59, 6.54]]}}, "density": {"method": "The volume that VASP's r²SCAN+rVV10 gave after the learned potential's quench.", "known_error": "It was 4% from the measured density (root mean square) in 45 oxide glasses and dense films.", "g_per_cm3": 6.93}, "thermal_conductivity": {"method": "Calculated by the harmonic theory of Allen and Feldman, in r²SCAN+rVV10 without spin, by our plane-wave PAW DFT code. That relaxed the cell's atoms again at its volume, to 0.003 eV/Å, and found its force constants by perturbation theory, at 500 eV and Γ. They were interpolated to 4×4×4 wavevectors, with the long-ranged forces of the Born charges. A mode's diffusivity sums its couplings to the others by the heat flux, and we gave that sum's delta function a Gaussian's standard deviation of 1.2 meV, which is four spacings of the lower half of the modes. The modes have Bose–Einstein statistics, and the structure is frozen at every temperature. Anharmonicity, the long free paths of sound waves, any electrons' heat and a film's interfaces are left out.", "known_error": "It usually reads low, and it failed its check on films. For about 55 bulk oxide glasses at room temperature, it gave a median 0.8 of the measured value, and 0.65 to 1.1 for eight in ten. About a quarter of those were measured as diffusivities, which we multiplied by our own heat capacities. For 19 oxide and nitride films the median was 0.8 too, but that range was 0.5 to 1.6, and it predicted the changes between one laboratory's films no better than assuming none. In–Zn and In–Ga–Zn oxides read 0.45 to 0.75, and no oxide of Hf or Zr could be checked. Other temperatures are nearly unchecked, and the cold values can be much lower still, as Si₃N₄'s was at 100 K.", "at_300_k_w_per_m_k": 0.683, "along_x_y_and_z_at_300_k_w_per_m_k": [0.671, 0.689, 0.689], "by_temperature_w_per_m_k": {"100 K": 0.348, "150 K": 0.471, "200 K": 0.564, "250 K": 0.632, "300 K": 0.683, "400 K": 0.748, "500 K": 0.786, "600 K": 0.81}}, "dielectric_response": {"method": "Perturbation theory in r²SCAN+rVV10 by our DFT code, on a shifted 2×2×2 mesh, with the ions' part from the harmonic modes at Γ. One soft mode can dominate that part in a cell.", "known_error": "These weren't themselves checked against measurements. In 356 oxide cells both constants were a median 2% above those of a method in VASP, whose static constant erred by about 25% against measured oxides. That one was 1.6 to 1.8 times too high for five of nine films with much La or Zr, and only 0.4 to 0.6 of the four highest measured constants, those of Nb₂O₅, SrTa₂O₆, LaLuO₃ and a bismuth borate.", "electronic_dielectric_constant": 3.75, "static_dielectric_constant": 14.6, "mean_born_charges_e": {"Hf": 4.91, "O": -2.28, "Si": 3.57, "Zr": 4.84}}, "run_times": ["r²SCAN+rVV10 relaxation, perturbation theory with a field and Allen–Feldman sums in our DFT code (102 atoms): 715 s on 16 vCPUs (AMD EPYC)."]}